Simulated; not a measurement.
{"formula": "Cs3InO3", "space_group": "P2_1/c", "property": "refractive index and optical absorption", "method": {"name": "r²SCAN+rVV10 by independent particles, moved to HSE06's gap, without excitons, local fields, phonons or spin–orbit coupling", "program": "our DFT code", "known_error": "In our tests on 54 crystals with direct gaps over 1.2 eV, it missed the refractive index measured below the gap by 3% on average, while Abbe numbers were about a quarter too high, and absorption near the edge was often only half the measured."}, "notes": ["The onsets share the error of HSE06's gap. In our tests on 31 oxides and halides of Zn, Cd, Ga, In, Ge, Sn or Sb, HSE06's gap was nearly always narrower than the measured one, by 0.55 eV on average.", "The remaining notes are on the crystal's structure and ground state.", "The gap in r²SCAN+rVV10 is typically 20 to 30% too narrow, by our tests."], "values": {"refractive_index_at_long_wavelengths": 1.84, "electronic_permittivity": 3.38, "refractive_index_at_589_nm": 1.88, "refractive_index_at_589_nm_by_polarisation": {"at 36° from a": 1.86, "along b": 1.89, "at 41° from c": 1.89}, "birefringence_at_long_wavelengths": 0.026, "birefringence_at_589_nm": 0.029, "abbe_number": 25, "onset_of_direct_absorption_at_1_per_μm_eV": 4.05, "onset_above_band_gap_eV": 0.29, "onset_of_direct_absorption_at_10_per_μm_eV": 4.62, "direct_absorption_at_589_nm_per_μm": 0, "efficiency_of_an_ideal_solar_cell_0.5_μm_thick_by_direct_absorption_percent": 0.0}, "structure": {"cell": {"a": 8.149, "b": 7.226, "c": 11.713, "beta": 95.13}, "sites": [["Cs", "4e", 0.045, 0.1184, 0.1558], ["Cs", "4e", 0.3524, 0.1709, 0.9294], ["Cs", "4e", 0.3751, 0.6789, 0.8063], ["In", "4e", 0.1565, 0.5833, 0.0676], ["O", "4e", 0.0991, 0.0528, 0.4077], ["O", "4e", 0.2497, 0.6596, 0.5412], ["O", "4e", 0.2901, 0.0617, 0.6928]], "relaxed_in": "r²SCAN+rVV10", "starting_structure": "a calculated one from the Materials Project"}, "ground_state": {"method": "r²SCAN+rVV10", "program": "our DFT code", "energy_above_hull_meV_per_atom": 0, "magnetic_order": "none"}, "notes_on_the_results": {"notes": ["Every transition is moved up by 0.94 eV, which makes the least direct gap 3.77 eV, as in HSE06. That is also its band gap, to within 0.02 eV.", "The transition across r²SCAN+rVV10's least direct gap, at Γ, is forbidden or nearly so: its Kane energy 2|p|²/m is under 0.01 eV. The first transition at that point whose mean Kane energy is 1 eV or more lies 0.30 eV higher.", "Some polarisation reaches 1 per μm at 4.02 eV, and at 4.14 eV all of them do, a spread of 0.12 eV. The first polarisation lies along b and the last at 22° from a, 90° apart.", "Up to 11 eV, the mean ε₂, smoothed, has peaks of 2.2 at 5.0 eV, 2.6 at 5.9 eV and 2.7 at 7.6 eV.", "The remaining notes are on the crystal's structure and ground state.", "An estimate puts this formula's other structure higher. It rests on a stored DFT result in ABINIT's r²SCAN, shifted by a fit to the scale of our DFT code's r²SCAN+rVV10. Only the shift depends on a structure that a learned potential relaxed."]}, "run_times": {"this_property": ["Our DFT code, HSE06 single point with band energies (28 atoms, 18 k-points, bands at 8 k-points): 31 s on 32 vCPUs (AMD EPYC).", "Our DFT code, r²SCAN+rVV10 single point with independent-particle optics, 2 runs (28 atoms, 24 k-points): 26 s (1 k-point for the optics, 56 empty bands) and 11 min (125 empty bands) on 16 vCPUs (AMD EPYC).", "Together these used 3.2 vCPU-hours."]}}